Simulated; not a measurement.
{"formula": "Fe2OF2", "space_group": "C2/c", "property": "band gap and magnetic moments under pressure", "method": {"name": "r²SCAN+U (U = 2.5 eV on Fe), from cells of slightly less and more volume with the shape and atoms relaxed, at 0 K", "program": "dft", "known_error": "In our tests of r²SCAN on nine mostly stiff crystals without moments, the gap's dE/d ln V was on average 1.0 eV from the measured one and its dE/dP 7 meV per GPa, though a soft crystal's error per GPa can be many times that, and those tests say nothing of a magnet's slopes."}, "notes": ["The remaining notes are on the crystal's structure and ground state.", "In our tests on five chlorides and bromides, the gap in r²SCAN with a U was up to 1.5 eV too narrow. We have tested no fluoride, whose gap may be several eV too narrow.", "r²SCAN+U can choose the wrong magnetic order, or give one to a crystal that really has none."], "caution": "The crystal's structure or ground state is in some doubt; see the notes after the results.", "values": {"gap_slope_with_pressure_meV_per_GPa": 11.3, "gap_slope_with_log_volume_eV": -1.24, "least_direct_gap_slope_with_log_volume_eV": -1.11, "log_moment_slope_with_log_volume": 0.08, "hydrostatic_bulk_modulus_GPa": 110}, "structure": {"cell": {"a": 9.315, "b": 5.336, "c": 14.155, "beta": 91.74}, "sites": [["Fe", "8f", 0.0094, 0.0387, 0.3525], ["Fe", "8f", 0.1372, 0.4549, 0.6881], ["Fe", "8f", 0.1521, 0.4996, 0.4793], ["O", "4e", 0, 0.7841, 0.25], ["O", "8f", 0.0145, 0.3676, 0.0902], ["F", "8f", 0.1758, 0.1987, 0.2557], ["F", "8f", 0.1598, 0.1621, 0.5767], ["F", "8f", 0.1914, 0.1335, 0.9208]], "relaxed_in": "r²SCAN+U (U = 2.5 eV on Fe)", "starting_structure": "a calculated one from the Materials Project"}, "ground_state": {"method": "r²SCAN+U", "program": "dft", "energy_above_hull_meV_per_atom": 43, "band_gap_eV": 2.08, "magnetic_order": "antiferromagnetic"}, "notes_on_the_results": {"notes": ["With 2% less and more volume (steps of 0.02 in ln V), and the shape and atoms relaxed, in the same magnetic order, the pressure changes by +2.28 and −2.11 GPa, which is a bulk modulus of 110 GPa. Each 1% of volume changes a by 0.17%, b by 0.26% and c by 0.58%, and the angles too.", "The r²SCAN+U gap changes by +23 meV when squeezed and by −27 meV when stretched, so dE/d ln V is −1.24 eV and dE/dP is 11.3 meV per GPa.", "The least direct gap changes by +20 meV when squeezed and by −25 meV when stretched, so its dE/d ln V is −1.11 eV and its dE/dP is 10.1 meV per GPa.", "The integral of the spin density's size, which is 1.53 μB per atom, changes by −0.16% when squeezed and by +0.15% when stretched, so d ln m/d ln V is 0.08.", "The remaining notes are on the crystal's structure and ground state.", "The lowest calculated mixture of competing phases rests on the fitted energy of Fe, with which that metal's compounds are usually off by 0.1 eV for each of its atoms, and seldom by over 0.3. Alloys and other metal-rich compounds of Fe are left out in r²SCAN+U, and one of them might lower the mixture."]}, "run_times": {"this_property": ["r²SCAN+U relaxation in a fixed cell, 9 runs (30 atoms, 120 k-points, spin-polarised): from 2.3 min (2 steps) to 11 min (6 steps) on 16 vCPUs, summing to 51 min.", "r²SCAN+U single point with band energies, 3 runs (30 atoms, 120 k-points, spin-polarised): from 84 s (bands at 50 k-points) to 2.8 min (bands at 81 k-points) on 16 vCPUs (Intel Xeon), summing to 6.8 min.", "Together these used 16 vCPU-hours."]}}